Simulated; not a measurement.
{"formula": "Li3Mg2OsO6", "space_group": "C2/m", "property": "magnetic ordering temperature, exchange couplings and magnons", "method": {"name": "r²SCAN fit to collinear orders' energies, with a classical Monte Carlo", "program": "The DFT code and UppASD 6.0.2", "known_error": "On insulators in our tests, it came within a quarter of the measured ordering temperature for 8 of 17, and was mostly too high."}, "notes": ["These values belong to the calculated collinear order, which may well not be the real one, and another order would have others.", "The couplings are from the energies of collinear orders, with the relaxed crystal held. 10 runs were made, in cells of up to 24 atoms. The k-meshes have 45 to 48 points.", "They are fitted to E = −Σ J e·e over pairs of unit vectors, so a positive J favours parallel spins. There are 5 couplings, out to 6.6 Å, which take in those of longer bonds. They have as many terms as there are energies, so nothing tests the fit.", "The model leaves out anisotropy, which can hold a collinear order against a small gain.", "The Curie–Weiss temperature is much rougher than an ordering temperature, and can have the wrong sign where couplings compete.", "A coupling's neighbours are the number of such pairs that an atom of its first site has, on average.", "With the same couplings, quantum spins S would have mean-field and Curie–Weiss temperatures (S + 1)/S times as large as these classical ones.", "The values leave out spin–orbit coupling.", "The remaining notes are on the crystal's structure and ground state.", "With spin–orbit coupling a gap in r²SCAN is usually too narrow, so it needn't be nearer the real one than the gap without.", "The magnetic orders were compared without spin–orbit coupling, which is strong on Os, and can change which is lowest.", "r²SCAN can choose the wrong magnetic order, or give one to a crystal that really has none."], "caution": "Some of these results are doubtful; see the notes after them.", "values": {"neel_temperature_K": null, "mean_field_temperature_K": null, "curie_weiss_temperature_K": -110, "model_keeps_the_order": false, "magnon_bandwidth_meV": null, "mean_spins_with_what_they_induce_μB": {"Os": 3.0}, "chief_couplings": [{"pair": "Os–Os", "distance_Å": 5.12, "neighbours": 2, "spins": "opposed", "J_meV": -0.8}, {"pair": "Os–Os", "distance_Å": 5.15, "neighbours": 2, "spins": "parallel", "J_meV": -3.94}, {"pair": "Os–Os", "distance_Å": 5.15, "neighbours": 4, "spins": "opposed", "J_meV": -3.69}, {"pair": "Os–Os", "distance_Å": 5.91, "neighbours": 2, "spins": "opposed", "J_meV": -1.47}, {"pair": "Os–Os", "distance_Å": 6.62, "neighbours": 4, "spins": "parallel", "J_meV": -0.34}]}, "structure": {"cell": {"a": 5.15, "b": 8.916, "c": 5.115, "beta": 109.71}, "sites": [["Li", "2a", 0, 0, 0], ["Li", "4g", 0, 0.336, 0], ["Mg", "4h", 0, 0.1667, 0.5], ["Os", "2d", 0, 0.5, 0.5], ["O", "4i", 0.2574, 0, 0.7283], ["O", "8j", 0.236, 0.3406, 0.7307]], "relaxed_in": "r²SCAN", "starting_structure": "a calculated one from the Open Quantum Materials Database"}, "ground_state": {"method": "r²SCAN", "program": "dft", "energy_above_hull_meV_per_atom": 3, "magnetic_order": "antiferromagnetic"}, "notes_on_the_results": {"notes": ["All of one atom's couplings add up to: Os +10.1 meV. In such a sum each counts as positive where it favours this order. In the model, parallel spins lie 19 meV per spin above this order, with the structure held.", "Cooled in UppASD, the model ends in a spiral or canted state, 1.4 meV per spin below this order. That gain is 21.6% of the cooled state's energy. In that state the Os–Os pairs at 5.15 Å that are parallel in this order have a mean cosine of −0.38, and the Os–Os pairs at 5.15 Å that are opposed in this order have a mean cosine of −0.56.", "In a classical Monte Carlo (UppASD) the cooled state orders at 23 K, against 49 K in mean field. Since that state isn't the collinear order that was calculated, neither of its temperatures is given as a value.", "The remaining notes are on the crystal's structure and ground state.", "A non-collinear magnetic order, of which none was calculated, is likely to be lower.", "Without a U, the gap in r²SCAN of a compound with moments on an open d shell can be several times too narrow."]}, "run_times": {"this_property": ["r²SCAN single point, 6 runs (24 atoms, spin-polarised): from 22 s to 37 s (both of those: 45 k-points) on 4 vCPUs (Intel Xeon), summing to 2.7 min.", "r²SCAN single point, 4 runs (24 atoms, 48 k-points, spin-polarised): 10 to 17 s each on 16 vCPUs, summing to 54 s.", "UppASD, classical Heisenberg Monte Carlo temperature scan with the model's ground state (2 spins and 14 couplings per cell, supercells of some thousands of spins): 48 s on 16 vCPUs (AMD EPYC).", "Together these used 38 vCPU-minutes."]}}